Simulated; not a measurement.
{"formula": "Tm3Co11B4", "space_group": "P6/mmm", "property": "electric field gradients and quadrupole couplings", "method": {"name": "r²SCAN", "program": "our DFT code", "known_error": "In our tests on 74 crystals, none a known magnet or with a U, 83 quadrupole couplings lay typically 10% from the measured ones, but small ones can be far off, and in four salts with nearly degenerate d orbitals Fe's Mössbauer splittings were mostly 1.6 to 3 times too large."}, "notes": ["The gradients are for atoms at rest. Vzz is the tensor's principal value of largest size. A coupling is the size of eQVzz/h, for the isotope's tabulated quadrupole moment Q (Stone, IAEA, INDC(NDS)-0833, 2021). A site's number counts its element's sites in the structure's order.", "In our tests on five metals of lanthanides with 4f in the core, each relaxed in both codes, our DFT code's and VASP's gradients at atoms other than the lanthanide and Pt differed by up to a quarter, and small ones and their asymmetries by more.", "Any hyperfine field from the 4f moments of Tm is left out.", "The remaining notes are on the crystal's structure and ground state.", "Tm is calculated as trivalent, with its 4f electrons held in the core, so their moment and levels are left out. Its PAW file is pslibrary's, regenerated with an added f projector that was set by agreement with VASP.", "r²SCAN puts the magnetic metals Cr, Fe and Co too low in energy beside many of their compounds, so one that has been made can seem unstable, most of all where that element is among its competing phases.", "r²SCAN can give a metal moments that are too large, or that the real one lacks, and can choose the wrong order."], "caution": "Some of these results are doubtful; see the notes after them.", "values": {"sites": {"Tm1": {"Vzz_1e21_V_per_m2": null}, "Tm2": {"Vzz_1e21_V_per_m2": null}, "Co1": {"Vzz_1e21_V_per_m2": -3.37, "asymmetry": 0.88, "isotope": "59Co", "quadrupole_coupling_size_MHz": 34.3, "highest_NQR_line_MHz": 6.73}, "Co2": {"Vzz_1e21_V_per_m2": 3.1, "asymmetry": 0.46, "isotope": "59Co", "quadrupole_coupling_size_MHz": 31.5, "highest_NQR_line_MHz": 6.61}, "Co3": {"Vzz_1e21_V_per_m2": 1.5, "asymmetry": 0.6, "isotope": "59Co", "quadrupole_coupling_size_MHz": 15.3, "highest_NQR_line_MHz": 3.15}, "B": {"Vzz_1e21_V_per_m2": -0.31, "asymmetry": 0.12, "Vzz_axis": "along c", "isotope": "11B", "quadrupole_coupling_size_MHz": 0.303, "highest_NQR_line_MHz": 0.152}}}, "structure": {"cell": {"a": 4.984, "c": 9.667}, "sites": [["Tm", "1a", 0, 0, 0], ["Tm", "2e", 0, 0, 0.3448], ["Co", "2c", "1/3", "2/3", 0], ["Co", "3g", 0.5, 0, 0.5], ["Co", "6i", 0.5, 0, 0.1995], ["B", "4h", "1/3", "2/3", 0.3518]], "relaxed_in": "r²SCAN", "starting_structure": "a calculated one from the Materials Project"}, "ground_state": {"method": "r²SCAN", "program": "our DFT code", "energy_above_hull_meV_per_atom": 26, "magnetic_order_without_4f_moments": "ferromagnetic", "kind_of_order_is_decided_in_this_method": false}, "notes_on_the_results": {"notes": ["In 10²¹ V/m², Vzz comes out as +12.0 (asymmetry 0.20) at Tm1 and +18.0 (asymmetry 0.05) at Tm2. That isn't given as a value, since the 4f electrons are frozen as a round shell, which leaves out their own gradient.", "Among the atoms of B, Vzz lies along 2 different directions.", "By Löwdin's projections, B's p orbital along the axis of Vzz holds 0.96 electrons, and the two across it 0.92 each on average. These counts move charge from anions to cations, so they compare only between sites with like neighbours, and to about 0.03 electron. In our tests an imbalance of under 0.2 electron followed the gradient poorly.", "At Co1, Co2 and Co3, a coarser mesh of k-points may change the gradient by up to a quarter, or by 0.04 × 10²¹ V/m² where it is small.", "The gradients are those of the magnetic state, whose order, uneven filling of the orbitals or slight distortion can give a site a gradient or an asymmetry that the structure's symmetry forbids. Where it makes a site's atoms differ, the largest is given. Vzz runs from +2.74 to +3.10 at Co2 and from −1.43 to +1.50 at Co3. An NQR line leaves out the hyperfine field of that order, which would split it.", "Where the asymmetry is near 1, Vzz's sign and axis say little.", "The remaining notes are on the crystal's structure and ground state.", "The magnetic order is undecided, since the lowest states are too close to rank with confidence.", "In its magnetic order, a distortion strains the crystal by up to 0.3% and shifts atoms by up to 0.03 Å, which is averaged out in the structure that is given.", "The search for the ground state has two passes, and its times and messages cover both. That descent is used where it ends clearly lower. The competing phases had no such descent, so a magnetic one may have a lower state too, which would raise the crystal against it.", "The filling of the orbitals can lower the symmetry, and so split sites and k-points that would be equivalent. The space group, polarity and names of k-points here are those of the structure with any slight distortion averaged out. To within 0.01 Å, the relaxed atoms themselves have the space group Cmmm."]}, "run_times": {"this_property": ["Our DFT code, r²SCAN single point with electric field gradients, 2 runs (18 atoms, spin-polarised): 78 s (500 k-points) and 2.3 min (960 k-points) on 16 vCPUs (Intel Xeon).", "Our DFT code, r²SCAN single point (18 atoms, 512 k-points, spin-polarised): 2.3 min on 16 vCPUs (Intel Xeon).", "Together these used 93 vCPU-minutes."]}}